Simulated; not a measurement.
{"material": "amorphous Zr₅₅Hf₃₃Al₁₂ oxynitride with 36% N", "family": "amorphous high-κ oxides", "design": {"base": "Zr", "second": "Hf", "second_percent": 33, "third": "Al", "third_percent": 12, "fourth": null, "fourth_percent": 0, "nitrogen": 36}, "nominal_atomic_percent": {"Al": 4.54, "Hf": 12.48, "N": 22.38, "O": 39.79, "Zr": 20.8}, "method": "The learned potential PET-MAD-S 1.6 cooled 6 melts of about 101 atoms (starting temperature 4300 to 4500 K) at 94 to 98 K/ps, with its pressure corrected to DFT's, to 45% of their starting temperature, and then to 300 K in a few ps. r²SCAN+rVV10 then relaxed each glass's atoms and volume at 0 K. Springs kept the hot anions from pairing. So fast a quench leaves more disorder than a real glass has, and the composition may really crystallise or unmix. VASP then calculated the cells in r²SCAN+rVV10 at one k-point, without spin. A cell counts as relaxed if no force is over 0.15 eV/Å. A learned potential proposes how the ions follow a strain or a field, and directions in which it slides are pinned. That can leave one cell's modulus a fifth too high. The moduli are Voigt's averages, an upper bound. Neighbours are counted within 1.32 times the cation's usual distance to its three nearest anions, and their means are over the cations. The mean bond length averages each kind of bond's median. The formation energy is from the elements' crystals and molecules, whose runs had their own cutoff and k-meshes, with no correction. The electrons' responses are plain r²SCAN's. The spectrum is of independent electrons on a finer mesh, with the empty bands raised by HSE06's shift. Tauc's line is fitted where α is 30,000 to 200,000 per cm, and no gap is given where it ends well below the cells' lowest transitions. The index is at 633 nm, from ε∞ in a finite field, with that spectrum's dispersion.", "check_against_measurements": {"summary": "Against measurements on dense films and bulk glasses of oxides and oxynitrides, this method's mean error, and its root-mean-square error in a change, were: density 1% low and 5% (45 cases); Young's modulus 18% low and 21% (29 cases); index 1% high and 3% (34 cases); dielectric constant κ 3% low and 37% (76 cases); Tauc gap 13% low and 23% (31 cases, and 1 with no value). Over amorphous materials of all sorts, they were 1% high and 2% for 50 bond lengths, and 1% high and 13% for 53 coordination numbers. No formation energy or thermal conductivity was compared.", "properties": {"density": {"bar": "met", "least_change_taken_as_resolved": "12%"}, "Young's modulus": {"bar": "missed, with an error in a change of 21% (23% among films), against a bar of 11% and 64% for predicting no change", "least_change_taken_as_resolved": "26%"}, "refractive index": {"bar": "missed, with an error in a change of 4.1% among films, against a bar of 3.5% and 19% for predicting no change", "least_change_taken_as_resolved": "7%"}, "dielectric constant κ": {"bar": "missed, with an error in a change of 37% (45% among films), against a bar of 15% and 90% for predicting no change", "least_change_taken_as_resolved": "57%"}, "Tauc gap": {"bar": "missed, with an error in a change of 23%, against a bar of 9% and 39% for predicting no change", "least_change_taken_as_resolved": "26%"}, "mean bond length": {"bar": "missed, with an error in a change of 2.7% among films, against a bar of 2% and 22% for predicting no change", "least_change_taken_as_resolved": "4%"}, "mean coordination number": {"bar": "missed, with an error in a change of 13% (15% among films), against a bar of 10% and 69% for predicting no change", "least_change_taken_as_resolved": "17%"}}}, "known_limit": "In the comparison with measurements, five of nine films with much La or Zr had a calculated κ of 1.6 to 1.8 times the measured one, though two of LaLuO₃ had a third too little. So a rise in κ that comes from adding either may not be real.", "density_g_per_cm3": {"mean": 6.746, "standard_error": 0.05, "cells": 6}, "youngs_modulus_gpa": {"mean": 148.286, "standard_error": 4.188, "cells": 6}, "refractive_index": {"mean": 2.391, "standard_error": 0.019, "cells": 4}, "static_dielectric_constant": {"mean": 24.072, "standard_error": 1.494, "cells": 4}, "tauc_gap_ev": {"mean": 3.442, "standard_error": 0.048, "cells": 4}, "mean_coordination": {"mean": 5.787, "standard_error": 0.038, "cells": 6}, "mean_bond_length_angstrom": {"mean": 2.11, "standard_error": 0.003, "cells": 6}, "formation_energy_ev_per_atom": {"mean": -2.853, "standard_error": 0.007, "cells": 6}, "reuss_lower_bound_on_youngs_modulus_gpa": 130.501, "neighbours": {"Al": {"N": {"number": 1.536, "median_distance_angstrom": 1.872}, "O": {"number": 2.893, "median_distance_angstrom": 1.815}}, "Hf": {"N": {"number": 2.342, "median_distance_angstrom": 2.156}, "O": {"number": 3.658, "median_distance_angstrom": 2.104}}, "N": {"Al": {"number": 0.316, "median_distance_angstrom": 1.872}, "Hf": {"number": 1.309, "median_distance_angstrom": 2.156}, "Zr": {"number": 2.257, "median_distance_angstrom": 2.144}}, "O": {"Al": {"number": 0.335, "median_distance_angstrom": 1.815}, "Hf": {"number": 1.149, "median_distance_angstrom": 2.104}, "Zr": {"number": 1.835, "median_distance_angstrom": 2.149}}, "Zr": {"N": {"number": 2.437, "median_distance_angstrom": 2.144}, "O": {"number": 3.524, "median_distance_angstrom": 2.149}}}, "spectrum": {"note": "Near and below the gap it includes the defect states that so fast a quench leaves.", "photon_energy_ev": [2.4, 2.9, 3.4, 3.9, 4.4, 4.9, 5.4, 5.9, 6.4], "epsilon_2": [0.0, 0.004, 0.018, 0.469, 1.689, 3.065, 4.301, 5.201, 5.661]}, "notes_on_the_results": {"remarks": ["HSE06's highest filled and lowest empty levels at Γ, which may be a defect's, lie 3.58, 3.59, 3.68, 2.85 eV apart in the cells. It puts the six levels on each side of the gap 0.85 eV further apart, on average, than r²SCAN does.", "Tauc's line is fitted to the cells' mean r²SCAN spectrum of independent electrons, raised by that much, where α is 30,000 to 200,000 cm⁻¹. α first reaches 10,000 cm⁻¹ at 3.65 eV and 100,000 cm⁻¹ at 4.30 eV.", "The cells' own indices are 2.438, 2.385, 2.344, 2.397, and those cells' mean density is 6.754 g/cm³."]}, "run_times": ["melt and quench on the learned potential PET-MAD-S 1.6 (with VASP's single points, to correct its pressure), 6 runs (98 to 103 atoms): 8,035 to 10,134 s each on 4 vCPUs (AMD EPYC).", "r²SCAN+rVV10 relaxation in VASP, 6 runs (98 to 103 atoms): 451 to 1,927 s each on 16 vCPUs (AMD EPYC, Intel Xeon).", "r²SCAN response to a field in VASP, 4 runs (98 to 103 atoms): 1,530 to 1,889 s each on 16 vCPUs (AMD EPYC, Intel Xeon).", "r²SCAN+rVV10 force constants in VASP, 4 runs (98 to 103 atoms): 444 to 1,410 s each on 16 vCPUs (AMD EPYC, Intel Xeon).", "r²SCAN+rVV10 elastic constants in VASP, 6 runs (98 to 103 atoms): 758 to 2,167 s each on 16 vCPUs (AMD EPYC, Intel Xeon).", "HSE06 levels in VASP, 4 runs (98 to 103 atoms): 196 to 310 s each on 16 vCPUs (AMD EPYC, Intel Xeon).", "r²SCAN optical spectrum in VASP, 4 runs (98 to 103 atoms): 464 to 785 s each on 16 vCPUs (AMD EPYC, Intel Xeon)."]}